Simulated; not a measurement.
{"formula": "La6Cu2Au", "space_group": "Immm", "property": "Bader charges", "method": {"name": "r²SCAN, with Bader's analysis of the density", "program": "our DFT code", "known_error": "In our tests on over 100 crystals, our DFT code's and VASP's mean charges of an element differed by 0.01 e in the median, and by about 0.3 e at most, in perchlorates, where our DFT code's match a calculation with all the electrons."}, "notes": ["Sites are numbered by element in the order of the structure's list, and are given only where an element's atoms differ by 0.05 e or more.", "A Bader charge is not an oxidation state: in a salt it's usually smaller, and in an alloy it also counts how the atoms share the space.", "Our own script averages the atoms' charges, and gives any maximum of the density on a bond between two like atoms of a non-metal or metalloid to those atoms.", "Electrons between the atoms, as in an electride, count as an atom's unless the density has a maximum there.", "The values leave out spin–orbit coupling."], "structure": {"cell": {"a": 9.918, "b": 10.289, "c": 10.403}, "sites": [["La", "8l", 0, 0.3169, 0.2513], ["La", "8m", 0.1925, 0, 0.1694], ["La", "8n", 0.2732, 0.33, 0], ["Cu", "4g", 0, 0.1479, 0], ["Cu", "4i", 0, 0, 0.3806], ["Au", "2b", 0, 0.5, 0.5], ["Au", "2d", 0.5, 0, 0.5]], "relaxed_in": "r²SCAN", "starting_structure": "a calculated one from the Alexandria database"}, "values": {"mean_charges_e": {"La": 0.8, "Cu": -1.35, "Au": -2.07}, "charges_of_unlike_sites_e": {"La1": 0.72, "La2": 0.84, "La3": 0.83, "Au1": -2.17, "Au2": -1.97}, "mean_basin_volumes_Å3": {"La": 29.7, "Cu": 24.8, "Au": 37.9}}, "ground_state": {"method": "r²SCAN", "program": "our DFT code", "energy_above_hull_meV_per_atom": 48, "magnetic_order": "none"}, "run_times": {"this_property": ["Our DFT code, r²SCAN single point with Bader charges (18 atoms, 192 k-points): 53 s on 16 vCPUs (Intel Xeon)."]}}